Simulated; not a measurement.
{"formula": "Cu2CdSiTe2Se2", "space_group": "Fmm2", "property": "electronic permittivity and Born charges", "method": {"name": "HSE06 perturbation theory, with the ions held, on the structure from r²SCAN+rVV10", "program": "dft", "known_error": "In our tests of HSE06 on 19 crystals without moments, the electronic permittivity was typically 2% from the measured one, and at worst 35% too low."}, "notes": ["The structure's stability wasn't tested in HSE06.", "The values leave out spin–orbit coupling.", "The remaining notes are on the crystal's structure and ground state.", "r²SCAN+rVV10 puts Cu's and Ag's filled d levels too high, so such a compound's gap is typically 0.6 to 1.1 eV too narrow, and can close."], "caution": "Some of these results are doubtful; see the notes after them.", "structure": {"cell": {"a": 8.347, "b": 8.419, "c": 11.27}, "sites": [["Cu", "8b", 0.25, 0.25, 0], ["Cd", "4a", 0, 0, 0.2271], ["Si", "4a", 0, 0, 0.7296], ["Te", "8c", 0, 0.2308, 0.8715], ["Se", "8d", 0.2215, 0, 0.6047]], "relaxed_in": "r²SCAN+rVV10", "starting_structure": "a calculated one from the Open Quantum Materials Database"}, "values": {"electronic_permittivity": null, "refractive_index": null, "principal_refractive_indices": null, "birefringence": null, "reflectance_below_the_gap": null, "electronic_polarisability_Å3_per_formula_unit": null, "electronic_permittivity_tensor": null, "born_charges_e": null}, "ground_state": {"method": "r²SCAN+rVV10", "program": "dft", "energy_above_hull_meV_per_atom": 32, "magnetic_order": "none"}, "notes_on_the_results": {"notes": ["The numbers that follow are only as calculated, and are too unsure to count as results. The response to a field didn't converge with the k-points of our usual mesh, and no finer one was run.", "Electronic permittivity ε∞, with the ions held: 7.41 along a, 8.04 along b and 7.79 along c, with a mean of 7.75. Well below the gap and above the vibrations, the mean gives a refractive index of 2.783, and the birefringence is 0.113.", "Born charges in e, as means over directions: Cu +0.88, Cd +2.38 (principal values +1.86, +2.54 and +2.73), Si +2.42, Te −1.37 (principal values −1.92, −1.41 and −0.78), Se −1.91 (principal values −2.67, −1.61 and −1.45).", "Where the gap without exact exchange is narrow or closed, as it is here, HSE06's electronic permittivity can be far off."]}, "run_times": {"this_property": ["HSE06 single point (8 atoms, 45 k-points): 26 s on 16 vCPUs (AMD EPYC).", "HSE06 DFPT permittivity and Born charges with their ground state (8 atoms, 45 k-points): 18 min on 16 vCPUs (AMD EPYC).", "Together these used 4.8 vCPU-hours."]}}